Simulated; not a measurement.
{"formula": "BaMgAgSn2", "space_group": "I-4m2", "property": "electric field gradients and quadrupole couplings", "method": {"name": "r²SCAN", "program": "dft", "known_error": "In our tests on 74 crystals, 83 quadrupole couplings of various elements lay typically 10% from the measured ones, and within 25% four times in five, though small ones can be far off."}, "notes": ["The gradients are for atoms at rest. Vzz is the tensor's principal value of largest size. A coupling is the size of eQVzz/h, for the isotope's tabulated quadrupole moment Q (Stone, IAEA, INDC(NDS)-0833, 2021).", "Spin–orbit coupling is left out, which can move the gradients at and beside Sn. In our tests it moved some heavy elements' by next to nothing, and Bi's in Bi₂Se₃ by over half."], "caution": "Some of these results are doubtful; see the notes after them.", "values": {"sites": {"Ba": {"Vzz_1e21_V_per_m2": 3.38, "asymmetry": 0.0, "isotope": "137Ba", "quadrupole_coupling_size_MHz": 19.3, "highest_NQR_line_MHz": 9.64}, "Mg": {"Vzz_1e21_V_per_m2": -0.78, "asymmetry": 0.0, "Vzz_axis": "along c", "isotope": "25Mg", "quadrupole_coupling_size_MHz": 3.73, "highest_NQR_line_MHz": 1.12}, "Ag": {"Vzz_1e21_V_per_m2": -2.53, "asymmetry": 0.0}, "Sn": {"Vzz_1e21_V_per_m2": -11.2, "asymmetry": 0.9}}}, "structure": {"cell": {"a": 4.8, "c": 12.168}, "sites": [["Ba", "2a", 0, 0, 0], ["Mg", "2c", 0, 0.5, 0.25], ["Ag", "2d", 0, 0.5, 0.75], ["Sn", "4e", 0, 0, 0.3814]], "relaxed_in": "r²SCAN", "starting_structure": "a calculated one from the Alexandria database"}, "ground_state": {"method": "r²SCAN", "program": "dft", "energy_above_hull_meV_per_atom": 0, "magnetic_order": "none"}, "notes_on_the_results": {"notes": ["At Ba, Ag and Sn, a coarser mesh of k-points may change the gradient by up to a quarter, or by 0.04 × 10²¹ V/m² where it is small.", "Where the asymmetry is near 1, Vzz's sign and axis say little."]}, "run_times": {"this_property": ["r²SCAN single point with electric field gradients (5 atoms, 3,087 k-points): 14 s on 16 vCPUs (AMD EPYC).", "r²SCAN single point with electric field gradients (5 atoms, 1,600 k-points): 22 s on 4 vCPUs (AMD EPYC).", "Together these used 5.2 vCPU-minutes."]}}